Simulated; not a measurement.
{"formula": "CsKPb2As2", "space_group": "P3m1", "property": "relaxed structure and formation energy", "method": {"name": "r²SCAN+rVV10", "program": "our DFT code"}, "notes": ["A learned potential took the relaxation's first steps, and DFT finished it. No distortion of lower symmetry was looked for, except any that an order of spins or orbitals brings, so the crystal may be unstable against one.", "The values with spin–orbit coupling rest on a further run, with no atom moved. All the others leave it out. In our tests on six compounds, our DFT code and VASP differed by 0.01 eV per atom on average in the coupling's effect on the formation energy.", "The hull is built from a list of measured and predicted phases of these elements, in the same method. Most of those were relaxed by a learned potential and then loosely by DFT, which in a few left the potential's cell as it was.", "Without spin–orbit coupling, which lowers free atoms of Tl, Pb, Bi and Po, the cohesive energy is too high.", "A label such as Pb1 counts that element's sites, in the structure's order.", "The formation energy is relative to bcc Cs, bcc K, fcc Pb and grey As.", "Our list of phases has no other structure of this formula, so none was compared.", "Its two gaps alone don't show whether spin–orbit coupling has inverted the bands.", "Without spin–orbit coupling, the gap in r²SCAN+rVV10 of a compound of Pb, Bi or Po can be far wider than the real one, as it is in PbTe and Bi₂Te₃.", "With spin–orbit coupling a gap in r²SCAN+rVV10 is usually too narrow, unless the bands are inverted, so it needn't be nearer the real one than the gap without."], "caution": "Some of these results are doubtful; see the notes after them.", "values": {"formation_energy_eV_per_atom": -0.468, "energy_above_hull_meV_per_atom": 10, "cohesive_energy_eV_per_atom": 2.81, "band_gap_eV": 0.6, "gap_is_direct": false, "least_direct_gap_eV": 0.77, "density_g_per_cm3": 5.86, "volume_Å3_per_atom": 34.75, "magnetic_order": "none", "formation_energy_with_spin_orbit_eV_per_atom": -0.452, "band_gap_with_spin_orbit_eV": 0.37, "least_direct_gap_with_spin_orbit_eV": 0.45, "dimensions_of_bonding": 3, "is_polar": true, "nearest_neighbours_Å": {"Pb–As": 2.82, "K–As": 3.24, "Cs–As": 3.48}, "neighbours": {"Cs": "3 As at 3.48 Å [CsAs₃, with angles of 77°; 1 more As at 4.43 Å]", "K": "3 As at 3.24 Å and 3 Pb at 3.67 Å [1 more As at 4.03 Å]", "Pb1": "3 As at 2.82 Å and 3 K at 3.67 Å", "Pb2": "3 As at 2.83 Å [PbAs₃ trigonal pyramid]", "As1": "3 Pb at 2.83 Å and 3 K at 3.24 Å [AsPb₃K₃ octahedron, angles 83 to 99°]", "As2": "3 Pb at 2.82 Å and 3 Cs at 3.48 Å"}, "shortest_distances_of_other_pairs_Å": {"Cs–Pb": 3.96}, "lowest_mixture_of_other_formulas": [{"formula": "CsPbAs", "space_group": "C2/m", "share_of_atoms": 0.5, "formation_energy_eV_per_atom": -0.496, "structure_is_by_analogy": true}, {"formula": "KPbAs", "space_group": "P6_3mc", "share_of_atoms": 0.5, "formation_energy_eV_per_atom": -0.46, "structure_is_by_analogy": true}], "energy_above_that_mixture_meV_per_atom": 10}, "structure": {"cell": {"a": 4.309, "c": 12.964}, "sites": [["Cs", "1a", 0, 0, 0], ["K", "1b", "1/3", "2/3", 0.4983], ["Pb", "1c", "2/3", "1/3", 0.2906], ["Pb", "1c", "2/3", "1/3", 0.7619], ["As", "1a", 0, 0, 0.6581], ["As", "1b", "1/3", "2/3", 0.1875]], "relaxed_in": "r²SCAN+rVV10", "before_relaxation": {"source": "a calculated one from the Open Quantum Materials Database", "space_group": "P3m1", "cell": {"a": 4.405, "c": 13.204}, "sites": [["Cs", "1a", 0, 0, 0], ["K", "1b", "1/3", "2/3", 0.4986], ["Pb", "1c", "2/3", "1/3", 0.2844], ["Pb", "1c", "2/3", "1/3", 0.7573], ["As", "1a", 0, 0, 0.6554], ["As", "1b", "1/3", "2/3", 0.183]]}}, "notes_on_the_results": {"notes": ["With a gap as narrow as this crystal's, r²SCAN+rVV10 can put the wrong valley lowest, as it does in Ge.", "Through its 3 As, each Pb shares corners with 6 Pb (Pb–As–Pb 99°). That count leaves out Cs and K.", "The strongest bonds, judged by their lengths, form a three-dimensional network only if contacts that aren't among the listed neighbours are counted too, of which the shortest is Cs–Pb at 3.96 Å.", "No moments survive from a start with parallel spins.", "The band gap is indirect, from a point near k = (0.05, 0.05, 0) to Γ. At their nearest, the two edges' k-points lie 0.14 Å⁻¹ apart. The least direct gap lies at a point near k = (0.05, 0, 0). Here k is in the reciprocal axes of the conventional cell."], "on_the_method": {"known_error": "On compounds with a large volume per atom in our tests, it missed measured formation enthalpies by 0.06 eV per atom and volumes by 1.7% on average. Its competing phases and elements may have used any of our builds. Put on one zero, their energies agreed within 0.13 meV per atom in nine of ten, but about one magnetic run in fifty ended in another state."}}, "run_times": {"relaxation_and_ground_state": ["The learned potential PET-MAD, first guess at the structure, which DFT may not use (6 atoms): 13 s on 4 vCPUs (Intel Xeon).", "Our DFT code, r²SCAN+rVV10 single point, 3 runs (6 atoms): from 13 s (225 k-points) to 23 s (54 k-points, spin-polarised) on 4 vCPUs (Intel Xeon), summing to 49 s.", "Our DFT code, r²SCAN+rVV10 relaxation (6 atoms, 144 k-points, 6 steps): 42 s on 4 vCPUs (Intel Xeon).", "Our DFT code, r²SCAN+rVV10 single point with band energies, 5 runs (6 atoms, 144 k-points): from 7 s (bands at 21 k-points) to 44 s (bands at 103 k-points) on 4 vCPUs, summing to 1.8 min.", "Our DFT code, r²SCAN+rVV10+SOC single point with band energies, 2 runs (6 atoms, 72 k-points): 6 s (with a search for the band edges over many further k-points) and 7 s (bands at 10 k-points) on 16 vCPUs (AMD EPYC).", "Together these used 18 vCPU-minutes."]}}